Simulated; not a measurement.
{"formula": "TlPmMgBr6", "space_group": "P-31c", "property": "effective masses", "method": {"name": "r²SCAN+rVV10 without spin–orbit coupling or phonons, as the bare bands' conductivity masses, averaged over each edge's carriers at 300 K", "program": "Our DFT code and BoltzTraP2 26.3.1", "known_error": "We have no test with 4f electrons in the core, and in our tests against HSE06 with spin–orbit coupling, r²SCAN's mean masses were 8% off for the electrons of 12 semiconductors and 13% off for the holes of nine, which were mostly too light."}, "notes": ["A carrier's mass is the harmonic mean over directions.", "The distance to the next band is the least at one k-point, among the states within 0.1 eV of the edge.", "Spin–orbit coupling on its heavy atoms can change the masses markedly.", "Real 4f levels, which are left out, can lie within the gap, and then take the place of a band edge.", "The remaining notes are on the crystal's structure and ground state.", "Pm is calculated as trivalent, with its 4f electrons held in the core, so their moment and levels are left out. Its PAW file is pslibrary's, regenerated with an added f projector that was set by agreement with VASP.", "The gap in r²SCAN+rVV10 is usually too narrow, but the 4f levels that are left out, above all Pr's and Tb's, can really lie inside a wide gap, and make the real one narrower still.", "The ground state's values with spin–orbit coupling are our DFT code's without it, plus the changes that VASP finds in r²SCAN, since our DFT code can't add it with our PAW files that hold 4f electrons in the core."], "values": {"electron_mass_mₑ": 1.2, "electron_masses_by_direction_mₑ": {"in the ab plane": 1.0, "along c": 2.2}, "electron_density_of_states_mass_mₑ": 1.2, "effective_density_of_conduction_states_at_300_K_per_cm3": 3.1e+19, "conduction_bottom_at": "Γ", "distance_to_the_next_conduction_band_eV": 0.03, "hole_mass_mₑ": 0.86, "hole_masses_by_direction_mₑ": {"in the ab plane": 0.95, "along c": 0.71}, "hole_density_of_states_mass_mₑ": 0.81, "effective_density_of_valence_states_at_300_K_per_cm3": 1.8e+19, "valence_top_at": "Γ", "distance_to_the_next_valence_band_eV": 0.45}, "structure": {"cell": {"a": 7.203, "c": 13.776}, "sites": [["Tl", "2b", 0, 0, 0], ["Pm", "2c", "1/3", "2/3", 0.25], ["Mg", "2d", "2/3", "1/3", 0.25], ["Br", "12i", 0.0199, 0.3829, 0.6342]], "relaxed_in": "r²SCAN+rVV10", "starting_structure": "a calculated one from the Alexandria database"}, "ground_state": {"method": "r²SCAN+rVV10", "program": "our DFT code", "energy_above_hull_meV_per_atom": 63, "magnetic_order_without_4f_moments": "none"}, "run_times": {"this_property": ["Our DFT code, r²SCAN+rVV10 single point with band energies, 6 runs (18 atoms, 32 k-points): from 13 s (bands at 17 k-points) to 56 s (bands at 320 k-points) on 16 vCPUs (Intel Xeon), summing to 2.6 min.", "BoltzTraP2, band interpolation and Boltzmann transport (18 atoms, 8 bands, 206 irreducible k-points): 7 s on 4 vCPUs (Intel Xeon).", "Together these used 43 vCPU-minutes."]}}